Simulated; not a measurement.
{"formula": "ZnIn2CrCl6", "space_group": "Cm", "property": "band gap", "method": {"name": "HSE06, without phonons or spin–orbit coupling", "program": "dft", "known_error": "In our tests on 44 magnetic insulators of 3d metals, HSE06 missed the measured gap, mostly an edge of absorption, by 0.7 eV on average, and was usually too wide."}, "notes": ["Whether the gap is direct is judged in the zone of the magnetic cell, which is twice as large as the crystal's primitive cell and folds its bands.", "Excitations within a partly filled d shell can absorb light far below this gap.", "HSE06 with spin–orbit coupling isn't set up here for magnets.", "Spin–orbit coupling, which is left out, may change this gap.", "The remaining notes are on the crystal's structure and ground state.", "r²SCAN+U+rVV10 can choose the wrong magnetic order, or give one to a crystal that really has none."], "values": {"band_gap_eV": 3.28, "gap_type": "indirect, but nearly direct", "least_direct_gap_eV": 3.3, "band_gap_with_spin_orbit_eV": null, "sizes_of_the_largest_moments_within_atomic_spheres_μB": {"Cr": 3.41}}, "structure": {"cell": {"a": 11.753, "b": 6.917, "c": 8.178, "beta": 127.94}, "sites": [["Zn", "2a", 0, 0, 0], ["In", "2a", 0.2035, 0, 0.6515], ["In", "2a", 0.7519, 0, 0.1602], ["Cr", "2a", 0.4782, 0, 0.3641], ["Cl", "2a", 0.197, 0, 1.0163], ["Cl", "2a", 0.7749, 0, 0.7218], ["Cl", "4b", 0.0437, 0.2609, 0.2131], ["Cl", "4b", 0.4451, 0.248, 0.5265]], "relaxed_in": "r²SCAN+U+rVV10 (U = 1 eV on Cr)", "starting_structure": "a calculated one from the Alexandria database"}, "ground_state": {"method": "r²SCAN+U+rVV10", "program": "dft", "energy_above_hull_meV_per_atom": 38, "band_gap_eV": 1.71, "magnetic_order": "antiferromagnetic"}, "run_times": {"this_property": ["HSE06 single point with band energies (20 atoms, 18 k-points, bands at 5 k-points, spin-polarised): 70 s on 16 vCPUs (Intel Xeon)."]}}